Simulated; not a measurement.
{"formula": "Cu2HgSiSe4", "space_group": "Pmn2_1", "property": "self-trapping of a carrier as a small polaron", "of": {"carrier": "electron"}, "method": {"name": "r²SCAN supercell at one k-point, searched from several distortions in PBEsol, with the carrier's self-interaction avoided by taking its energy from an orbital of the distorted, neutral cell and its forces from a run with a twentieth of it", "program": "VASP 6.6.1, with our DFT code for the permittivities", "known_error": "In 34 cases in oxides and halides, of which only three were free holes, it agreed with measurement on whether a carrier traps itself."}, "notes": ["A starting distortion around a single atom was calculated for Hg and Cu, and for no other element.", "Only a few of the crystal's bonds and sites were distorted, so a trap elsewhere isn't ruled out.", "The values leave out spin–orbit coupling.", "The remaining notes are on the crystal's structure and ground state.", "The ground state's two gaps alone don't show whether spin–orbit coupling has inverted the bands.", "r²SCAN puts Cu's and Ag's filled d levels too high, so such a compound's gap is typically 0.6 to 1.1 eV too narrow, and can close."], "structure": {"cell": {"a": 8.035, "b": 6.81, "c": 6.589}, "sites": [["Cu", "4b", 0.2517, 0.1738, 0], ["Hg", "2a", 0, 0.6493, 0.002], ["Si", "2a", 0, 0.3214, 0.4939], ["Se", "2a", 0, 0.2886, 0.8426], ["Se", "2a", 0, 0.6492, 0.4066], ["Se", "4b", 0.2268, 0.1574, 0.3642]], "relaxed_in": "r²SCAN", "starting_structure": "a calculated one from the Materials Project"}, "values": {"trapping_energy_eV": 0.0}, "ground_state": {"method": "r²SCAN", "program": "our DFT code", "energy_above_hull_meV_per_atom": 0, "magnetic_order": "none"}, "notes_on_the_results": {"notes": ["The supercell has 48 atoms, and its images lie 9.5 Å apart. In that cell, at one mean-value k-point, away from Γ, VASP relaxed two starting distortions with PBEsol, in which none bound the electron, and then the likeliest of them with r²SCAN. In r²SCAN, at that k-point, the undistorted cell's lowest empty orbital is 43% on Hg, 40% on Se, 10% on Cu and 8% on Si, counting only what lies within spheres about the atoms, which would miss much of it if it is s-like.", "No self-trapped electron was found. From the likeliest starting structure it spread too far to count as localised in both functionals, even when the forces that it exerts on the atoms were artificially increased. So the trapping energy is given as 0. A large polaron, wider than the cell, isn't ruled out."]}, "run_times": {"this_property": ["Our DFT code, r²SCAN DFPT permittivity and Born charges with their ground state (16 atoms, 36 k-points): 6.0 min on 16 vCPUs (AMD EPYC).", "Our DFT code, r²SCAN DFPT Γ-point phonons with their ground state (16 atoms, 36 k-points): 62 min on 16 vCPUs (AMD EPYC).", "pydefect, finite-size charge corrections: 2 s on 4 vCPUs (Intel Xeon)."]}}